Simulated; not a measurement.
{"formula": "CsInTe2", "space_group": "C2/c", "property": "orbital make-up of the electronic states", "method": {"name": "r²SCAN+rVV10, with Löwdin's projections of the states", "program": "our DFT code", "known_error": "In our tests on 61 crystals, our DFT code and VASP agreed within 0.05 eV on a centre and 1 point on a share nine times in ten, but another choice of orbitals often changes a share by 10 to 60% of itself, and typically moves a centre by 0.1 eV, or by 0.3 for an early metal's d and 0.7 for a metal's p."}, "notes": ["Our DFT code projects the states on free atoms' orbitals, made orthogonal by Löwdin's method, and our own script averages over energy, so counts and shares are approximate.", "A shell's centre is the mean energy of the middle 80% of its filled states, over all its element's atoms, and its marks are the means around their 10% and 90% points. Its count includes its share of the bonds, so a formally empty shell has one too.", "Energies are from the valence-band top, and states are counted down to −17 eV. A shell may have gaps between its marks, so its centre is a mean and needn't be a level. Weight in a distant band can pull a mark far out, and the centre too.", "The shares of the highest filled and the lowest empty state are means over any states that are degenerate with them. Those within 0.3 eV can differ, since a flatter band nearby can outweigh that state.", "The rest of the states lies in shells that aren't named, such as most elements' outer s, or in no orbital, as between the atoms. Most metals' empty p shells aren't projected on, so their neighbours' counts and shares take in part of that weight.", "The empty d shell of Cs isn't projected on, so the other atoms' shares take in part of that weight.", "These states are calculated without spin–orbit coupling, which would split Cs 5p, In 5p and Te 5p.", "The remaining notes are on the crystal's structure and ground state.", "The gap in r²SCAN+rVV10 is typically 20 to 30% too narrow, by our tests.", "With spin–orbit coupling a gap in r²SCAN+rVV10 is usually too narrow, so it needn't be nearer the real one than the gap without."], "caution": "The crystal's structure or ground state is in some doubt; see the notes after the results.", "values": {"filled_shells": {"Cs 5p": {"electrons_per_atom": 6.0, "centre_eV": -8.3, "lower_mark_eV": -8.5, "upper_mark_eV": -8.2}, "In 5s": {"electrons_per_atom": 1.1, "centre_eV": -5.54, "lower_mark_eV": -10.6, "upper_mark_eV": -3.8}, "In 5p": {"electrons_per_atom": 1.8, "centre_eV": null, "lower_mark_eV": null, "upper_mark_eV": -1.2}, "Te 5s": {"electrons_per_atom": 1.7, "centre_eV": -10.1, "lower_mark_eV": -10.8, "upper_mark_eV": -7.1}, "Te 5p": {"electrons_per_atom": 4.6, "centre_eV": -1.33, "lower_mark_eV": -3.8, "upper_mark_eV": -0.3}}, "shares_within_0.3_eV_of_the_valence_band_top_percent": {"Te 5p": 96, "In 5p": 1, "the rest": 3}, "shares_within_0.3_eV_of_the_conduction_band_bottom_percent": {"In 5s": 35, "Te 5p": 35, "Te 5s": 10, "In 5p": 3, "the rest": 17}, "shares_of_the_highest_filled_state_percent": {"Te 5p": 97, "the rest": 3}, "shares_of_the_lowest_empty_state_percent": {"In 5s": 31, "Te 5p": 26, "Te 5s": 18, "In 5p": 2, "the rest": 23}}, "structure": {"cell": {"a": 12.387, "b": 12.387, "c": 18.161, "beta": 99.83}, "sites": [["Cs", "8f", 0.0354, 0.1874, 0.3966], ["Cs", "8f", 0.2158, 0.4368, 0.1125], ["In", "8f", 0.1028, 0.1871, 0.6647], ["In", "8f", 0.1463, 0.4368, 0.8334], ["Te", "4e", 0, 0.4209, 0.25], ["Te", "4e", 0, 0.9542, 0.25], ["Te", "8f", 0.0471, 0.3127, 0.9314], ["Te", "8f", 0.2042, 0.0606, 0.5679], ["Te", "8f", 0.2337, 0.188, 0.2513]], "relaxed_in": "r²SCAN+rVV10", "starting_structure": "a measured one from the Crystallography Open Database"}, "ground_state": {"method": "r²SCAN+rVV10", "program": "our DFT code", "energy_above_hull_meV_per_atom": 0, "magnetic_order": "none"}, "notes_on_the_results": {"notes": ["Part of In 5p lies far down, among the s bands, which pull its lower mark down to −10.2 eV, and can pull its centre too, which comes out at −3.91 eV, so neither is given as a value.", "The highest energy at which Cs 5p holds most of the states is −8.12 eV, and the next band begins 2.90 eV above that.", "The remaining notes are on the crystal's structure and ground state.", "The ground state's band edges weren't searched for again with spin–orbit coupling, so its gap with that may be too wide."]}, "run_times": {"this_property": ["Our DFT code, r²SCAN+rVV10 single point with density of states (32 atoms, 3×3×3 k-mesh, 196-point k-mesh for the density of states): 4.6 min on 16 vCPUs (AMD EPYC)."]}}